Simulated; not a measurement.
{"what": "Modifying a surface, as before an etch: added HF, on AlN(0001), with NH₂ on three in four of the top Al atoms and NH₃ on the rest", "coverage": "6 HF molecules in the cell, which is 6.0 per nm², or 1/2 for each (1×1) cell of the unreconstructed face", "series": "The coverage changes, through 1, 2, 4, 6 and 8 in the cell.", "method": "Plane-wave PAW DFT in our DFT code, with a smooth cutoff centred on 570 eV, a Γ-centred 2×2 mesh, a dipole correction, and Gaussian smearing of 0.02 eV, extrapolated to zero. Slabs and gases were relaxed in r²SCAN+rVV10. RPBE, rev-vdW-DF2 and HSE06 are single points on the r²SCAN+rVV10 structures and lattice, and of those only rev-vdW-DF2 has dispersion. The cell keeps the untreated lattice, so a modified layer can be strained. Energies have no zero-point, thermal or spin–orbit terms, and none is a barrier. Each slab's energy had a search for lower electronic states, spin-polarised ones included (a lighter one in HSE06). Each gas is the lowest of a few shapes, in each functional's own lowest spin, which needn't be the measured ground state.", "starting_surface": "Al₄₈H₃₆N₆₀, over 100.1 Å². The slab was cut from the bulk crystal, with 4 bilayers, and H on three in four of the back's N atoms, which fills its bands. The lowest 2 bilayers and those H are held. The best arrangements from annealing with the learned potential PET-MAD-S were at most 0.01 eV lower in DFT. The slab is undoped, so the field of the crystal's spontaneous polarisation isn't screened by carriers. Its lowest empty level lies at its back, which narrows its gap and can take an adsorbate's electron.", "search": "Basin hopping with short anneals, on the learned potentials PET-MAD-XS and PET-MAD-S (1.6), which have no spin, tried 14,195 structures, with the added atoms on the surface, in its bonds and beneath it. The lowest structures on like materials, at a neighbouring coverage (after a further search) and with other added elements were also tried here, first on a learned potential. The structure shown was missed by this coverage's own search, and found by a further search from a neighbouring coverage's lowest. The surface's own atoms could move, but none was added or lost. A structure didn't count if a molecule had come off (but for a hydride that hydrogen bonds hold), if two like added atoms had bonded, if one lay among the held atoms, or if it stood over 6 Å above the starting top. DFT calculated 25 of them and relaxed 20, with PET-MAD-S choosing the optimiser's steps. The lowest in this cell needn't be the real surface's form, nor one that it can reach.", "known_errors": "This surface's values haven't been checked against measurements. On elemental metals, r²SCAN+rVV10 overbound 14 measured adatoms by a mean 12% of their bonds (0.41 eV), and RPBE erred by 5%. Against nine measured enthalpies of reactions among main-group gases, the bare electronic energies were off by a mean 2% (0.16 eV) in r²SCAN+rVV10, 8% in RPBE, 5% in rev-vdW-DF2 and 2% in HSE06. Against four of tungsten's fluorides, which also lack spin–orbit coupling, r²SCAN+rVV10 overbound by a mean 7% (0.9 eV). Removal energies haven't been checked against measurements, and aren't etch rates. They can jump by several eV between coverages, with how well the hole heals. Of about 1,600 whose remaining atoms another calculation also reached, a fifth were over 10% lower with the rest in its lowest known form. RPBE's removal energies can be far below the others'. In one test each on Si, TiN and HfO₂, relaxing the slabs in RPBE at its own volume raised them by 1, 5 and 19% (up to 0.65 eV), which closed under a fifth of that difference. A second search, twice as hard and from another seed, ended over 0.05 eV a cell above or below the first in 3 of 78 plain overlayers, and in 33 of 76 rebuilt layers. Those 33 differed by a median 3% of the mean reaction energy (0.04 eV), and four by over 10%. On the same structures and one k-point, VASP differed from our DFT code by a mean 0.7% in both 173 reaction energies (0.01 eV) and 100 removal energies (0.03 eV). Lower structures can still have been missed. A rebuilt layer's shift of levels depends on the structure that its search ended in, which all the methods share. In 76 such layers a second search moved it by a mean 22% (0.24 eV) in r²SCAN+rVV10, and by up to 2 eV, with a change of sign. It moved 78 plain overlayers' shifts by a mean 4%, and seven of those by 0.05 to 0.5 eV.", "lowest_structure_in_r²SCAN+rVV10": "Back bonds broken in the cell: 3. Added atoms that lie beneath a neighbour, other than H on N, O or a halogen: 0. Atoms other than H, N, O, S and halogens that lie over 1.2 Å from the starting places that they best match: 1 Al (up to 4.8 Å; 1 lifted by over 1.5 Å, and at most 3.1). Still whole: 0 of the 6 HF. New bonds to the starting surface's terminal groups aren't counted, though those can take part. Formed, and still on the surface: 4 NH₃.", "reaction_energies_eV (negative is downhill)": [{"reaction": "HF(g) → HF(surface, split or whole)", "mean_from_the_starting_surface": {"r²SCAN+rVV10": -1.94, "RPBE": -1.69, "rev-vdW-DF2": -1.8, "HSE06": -1.76}, "methods_on_its_sign": "they agree", "mean_from_4_to_6_in_the_cell": {"r²SCAN+rVV10": -1.85, "RPBE": -1.33, "rev-vdW-DF2": -1.64, "HSE06": -1.59}}], "taking_off_an_atom": {"about": "The energy to take one atom of the surface into the gas, alone or with ligands from within 5 Å. PET-MAD-S ranked up to 12 unlike atoms that have enough within that reach, mostly with only their own and the nearest others, and DFT relaxed what the easiest of those left behind. That had no further search, so each value is an upper bound on its reaction's energy in this cell. A lone atom was taken from a modified site. Bonds and moves are net changes, since a like atom can drop into the hole. Only these products were tried.", "from_this_surface": [{"leaves_as": "AlF₃(g)", "its_unpaired_electrons_in_r²SCAN+rVV10": 0, "energy_eV": {"r²SCAN+rVV10": 4.73, "RPBE": 3.22, "rev-vdW-DF2": 4.23, "HSE06": 4.07}, "methods_on_the_sign": "they agree", "bonds_cut": {"Al–N": 6, "Al–F": 3}, "net_bonds_gained_by_the_rest": {"Al–N": 3}, "its_ligands": "It had none of its 3 ligands, and took 3 from other atoms.", "atoms_tried": 10, "largest_move_of_the_rest_Å": 4.71}, {"leaves_as": "NH₃(g)", "its_unpaired_electrons_in_r²SCAN+rVV10": 0, "energy_eV": {"r²SCAN+rVV10": 0.54, "RPBE": 0.09, "rev-vdW-DF2": 0.48, "HSE06": 0.31}, "methods_on_the_sign": "they agree", "its_ligands": "It had 3 of its 3 ligands already.", "atoms_tried": 9, "largest_move_of_the_rest_Å": 0.65}]}, "the_modified_layer": {"about": "All in r²SCAN+rVV10, as means over each group. For the surface's own atoms, two numbers are the values before and after the modification. Bonds are judged by distance. A back bond joins two of the starting surface's atoms, other than H and terminal groups, and counts as broken once it's 25% longer or another atom has gone into it. ICOHP (more negative for a stronger covalent bond, and not a bond energy) and the bond order ICOBI come from our DFT code's own, still provisional projection, and compare only between bonds of the same elements. Bader's charges are left out where their basins are in doubt. Löwdin's depend on the projection, and show only trends.", "added_atoms": [{"atoms": "6 F, bonded to 1 Al", "height_over_those_Å": 1.7, "Bader_charge_e": -0.9, "Löwdin_charge_e": -0.54, "F–Al": {"length_Å": 1.702, "ICOHP_eV": -7.17, "ICOBI": 0.55}}, {"atoms": "6 H, bonded to 1 N", "height_over_those_Å": 0.62, "Bader_charge_e": 0.35, "Löwdin_charge_e": 0.31, "H–N": {"length_Å": 1.017, "ICOHP_eV": -8.94, "ICOBI": 0.88}}], "lowest_and_highest_added_atom_over_the_starting_top_Å": [-2.8, 2.59], "mean_distance_to_the_nearest_like_added_atom_Å": {"H": 2.73, "F": 3.1}, "the_surface's_atoms": [{"atoms": "6 Al, bonded to 1 F of the added atoms", "rise_Å": -0.01, "Bader_charge_e": [2.5, 2.53], "change_of_Löwdin_charge_e": 0.11, "back_bonds_an_atom": {"before": 3.0, "kept": 3.0}, "kept_back_bonds": {"to": "N", "length_Å": [1.893, 1.882], "ICOHP_eV": [-5.62, -5.7], "ICOBI": [0.608, 0.61]}}, {"atoms": "2 N, bonded to 1 H of the added atoms", "rise_Å": -0.03, "Bader_charge_e": [-2.5, -2.06], "change_of_Löwdin_charge_e": 0.09, "back_bonds_an_atom": {"before": 4.0, "kept": 3.0, "broken": 1.0}, "kept_back_bonds": {"to": "Al", "length_Å": [1.893, 1.891], "ICOHP_eV": [-5.63, -5.59], "ICOBI": [0.606, 0.582]}}, {"atoms": "4 lifted N, bonded to 1 H of the added atoms", "rise_Å": 2.35, "Bader_charge_e": [-1.5, -1.16], "change_of_Löwdin_charge_e": 0.08}], "broken_back_bonds_in_the_cell": 3, "held_by_hydrogen_bonds_alone": {"NH₃": 4}}, "levels_eV": {"about": "The edges are the highest filled and lowest empty levels on the mesh, from the vacuum over the top face. The whole slab's are often states of its untreated back, so the upper half's take only levels with a third or more of their weight above about the starting slab's middle, and can jump by 1 eV or more as a level crosses that share. They are a thin slab's, which may be surface states, and aren't the bulk's ionisation energy or electron affinity.", "edges": {"r²SCAN+rVV10": {"before": {"whole_slab": [-5.17, -2.33], "upper_half": [-5.17, -0.79]}, "after": {"whole_slab": [-4.68, -2.2], "upper_half": [-4.68, -0.66]}}, "HSE06": {"before": {"whole_slab": [-5.81, -2.39], "upper_half": [-5.81, -0.76]}, "after": {"whole_slab": [-5.38, -2.31], "upper_half": [-5.38, -0.72]}}}, "rise_of_the_vacuum_level_over_the_held_atoms'_potential": {"r²SCAN+rVV10": -0.13, "RPBE": -0.13, "rev-vdW-DF2": -0.13, "HSE06": -0.08}}, "other_structures": {"others_that_r²SCAN+rVV10_relaxed_to_within_0.01_to_0.2_eV_a_cell": 4, "some_with_other_sites_or_bonds (which needn't be the next lowest)": [{"r²SCAN+rVV10_energy_above_this_one_eV_a_cell": 0.17, "added_atoms": "6 F bonded to 1 Al; 6 H bonded to 1 N. Broken bonds of the surface's own: 0."}, {"r²SCAN+rVV10_energy_above_this_one_eV_a_cell": 0.62, "added_atoms": "6 H bonded to 1 N; 5 F bonded to 1 Al; 1 F held by hydrogen bonds alone. Broken bonds of the surface's own: 0."}, {"r²SCAN+rVV10_energy_above_this_one_eV_a_cell": 1.74, "added_atoms": "6 H bonded to 1 N; 3 F bonded to 1 Al; 3 F bonded to 1 Al, with at least one of those over 0.6 Å above it. Broken bonds of the surface's own: 9."}]}, "structure": {"about": "Relaxed in r²SCAN+rVV10, in Cartesian Å, and without its 57 deepest atoms.", "cell": [[10.752, 0.0, 0.0], [-5.376, 9.311, 0.0], [0.0, 0.0, 31.0]], "added": ["H -1.85 7.15 16.10", "H 2.51 2.02 16.10", "H 2.78 5.67 16.09", "H 7.74 4.67 15.88", "F -3.64 6.34 12.77", "F 4.46 4.71 12.76", "F -0.91 7.91 12.75", "F 7.21 3.04 12.74", "F -0.89 4.62 12.73", "F 1.77 6.20 12.73", "H 5.44 1.71 10.76", "H 3.88 0.83 10.71"], "others": ["H 0.10 2.47 16.32", "H -4.79 8.81 15.69", "H 2.68 0.45 15.59", "H 0.87 3.66 15.51", "H 9.87 0.15 15.49", "N 0.17 2.92 15.42", "N -2.31 7.68 15.37", "N 2.58 5.02 15.34", "N 2.52 1.42 15.28", "H -0.75 3.38 15.27", "N -2.47 4.29 15.12", "H -3.09 7.11 15.05", "N 0.01 0.00 15.03", "H 3.48 4.74 14.96", "H 3.36 1.67 14.72", "H 2.16 5.57 14.59", "H -1.67 7.68 14.58", "H -2.13 5.07 14.56", "H 7.62 3.83 14.49", "Al 0.83 1.47 14.07", "H 4.90 8.23 13.67", "H 7.15 0.76 13.49", "H 5.35 2.49 13.49", "H 1.18 8.54 13.39", "H 2.51 3.30 13.37", "N 4.60 1.83 13.32", "H 9.24 0.96 13.30", "H -3.72 8.52 13.29", "H 4.51 6.65 13.23", "H 3.38 7.87 13.19", "H 1.01 3.82 13.18", "H -1.25 2.54 13.18", "H 5.05 0.94 13.12", "H 2.82 0.28 13.12", "N 4.36 7.63 12.97", "N 1.62 3.02 12.97", "N 1.80 9.22 12.96", "N -0.84 1.64 12.94", "N 1.83 0.13 12.91", "H 4.17 2.16 12.45", "Al 1.80 9.29 11.12", "Al 7.16 6.22 11.08", "Al -0.88 7.75 11.06", "Al 1.81 3.09 11.06", "Al 4.45 4.62 11.05", "Al -0.89 1.57 11.04", "Al 7.21 3.15 11.04", "Al 4.47 7.76 11.04", "Al -0.89 4.67 11.03", "Al 1.73 0.02 11.03", "Al 1.79 6.19 11.03", "N 8.96 0.01 10.48", "N 6.27 4.67 10.48", "N 3.54 3.15 10.47", "N -1.80 6.23 10.47", "N 0.90 7.76 10.46", "N 6.25 7.76 10.46", "N 3.58 6.22 10.46", "N 0.88 4.66 10.45", "N -1.78 3.12 10.44", "N 6.40 1.57 10.42", "N 0.88 1.56 10.42", "N -1.86 9.23 10.41", "Al 3.58 3.10 8.64", "Al 6.27 4.66 8.58", "Al 8.96 0.00 8.58", "Al 0.90 7.76 8.58", "Al -1.79 6.21 8.57", "Al 3.59 6.20 8.57", "Al 0.90 4.65 8.57", "Al 6.26 7.76 8.56", "Al -1.79 3.11 8.55", "Al 0.90 1.56 8.55", "Al 6.27 1.55 8.54", "Al 3.58 0.00 8.52", "N 7.17 6.21 7.96", "N 4.48 7.76 7.96", "N 4.48 1.55 7.96", "N 1.79 6.21 7.96", "N 4.49 4.65 7.95", "N -0.89 4.66 7.95", "N 1.79 9.31 7.95", "N -0.89 7.76 7.95", "N 9.85 1.55 7.95", "N 7.17 3.11 7.95", "N -3.59 9.31 7.94", "N 1.79 3.10 7.94"]}, "run_times": ["r²SCAN+rVV10 relaxation of the starting surface in our DFT code, with other functionals' single points (144 atoms): 1,039 s on 16 vCPUs (Intel Xeon).", "r²SCAN+rVV10 relaxations of a gas in our DFT code, with other functionals' single points, 3 runs (2 to 4 atoms): 56 to 1,851 s each on 8 vCPUs (AMD EPYC).", "r²SCAN+rVV10 relaxations with the treatment undone, in our DFT code (144 atoms): 118 s on 16 vCPUs (AMD EPYC 9755).", "HSE06 single points in our DFT code, from r²SCAN+rVV10's states (144 atoms): 499 s on 32 vCPUs (Intel Xeon).", "basin hopping on the learned potentials PET-MAD-XS and PET-MAD-S (1.6), 6 runs (156 atoms): 5,934 to 12,235 s each on 16 vCPUs (AMD EPYC, Intel Xeon).", "r²SCAN+rVV10 relaxations of a coverage's candidates in our DFT code, with other functionals' single points, 4 runs (156 atoms): 519 to 3,155 s each on 16 vCPUs (AMD EPYC, AMD EPYC 9755, Intel Xeon).", "relaxations with a learned potential, and not DFT, 5 runs (156 atoms): 2 to 4 s each on one shared H100.", "basin hopping on the learned potentials PET-MAD-XS and PET-MAD-S (1.6) (156 atoms): 8,628 s on 32 vCPUs (AMD EPYC).", "r²SCAN+rVV10 relaxations of the surfaces that products leave behind, in our DFT code, with other functionals' single points (152 atoms): 3,382 s on 16 vCPUs (AMD EPYC 9755).", "HSE06 single points in our DFT code, from r²SCAN+rVV10's states (156 atoms): 74 s on one H100."]}